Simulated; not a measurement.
{"formula": "Cr3N2", "space_group": "R-3c", "property": "surface energy and work function", "of": {"face": "(1 0 -1 0)", "termination": "Cr3N2, with Cr3N2 at 1.39 Å beneath it as cut"}, "method": {"name": "r²SCAN on a slab", "program": "dft", "known_error": "In our r²SCAN tests on four faces of Fe and Ni, work functions were 0.25 to 1.0 eV too low, and Fe's mean surface energy matched measurement; other magnets' are untested."}, "notes": ["The slab was started in the crystal's magnetic order, and no other was tried at the face.", "The surface stress is rough: in our test on one face of a metal, it went from 0.8 to 1.9 N/m with the mesh and the thickness.", "The moments are sizes, for each element's outermost atoms, however deep those lie. Each is within a sphere whose radius is about 0.4 of its atom's shortest bond, so a change in that bond at the face changes the value by that alone.", "The cut breaks 51.0 Cr–Cr (2.72 to 2.93 Å) and 22.7 Cr–N (1.96 to 2.06 Å) bonds per nm², for the two new faces together.", "The slab is bare and stoichiometric. A learned potential (PET-OMat) chose its cut and starting positions, from which r²SCAN relaxed it. A reconstruction may have been missed, and no other thickness was tried.", "The remaining notes are on the crystal's structure and ground state.", "r²SCAN can give a metal moments that are too large, or that the real one lacks, and can choose the wrong order.", "r²SCAN puts the magnetic metals Cr, Fe and Co too low in energy beside many of their compounds, so this crystal's energy above the hull may be too high."], "caution": "The crystal's structure or ground state is in some doubt; see the notes after the results.", "structure": {"cell": {"a": 4.866, "c": 14.393}, "sites": [["Cr", "18e", 0.3239, 0, 0.25], ["N", "12c", 0, 0, 0.1588]], "relaxed_in": "r²SCAN", "starting_structure": "a calculated one from the Alexandria database", "slab": {"atoms": 80, "thickness_A": 11.1, "surface_cell": {"a": 4.91, "b": 14.39, "gamma": 90.3}}}, "values": {"surface_energy_J_per_m2": 1.94, "work_function_eV": 3.9, "tensile_surface_stress_averaged_over_directions_N_per_m": 0.1, "outer_atoms_move_out_from_slab_middle_A": {"Cr": {"least": -0.2, "greatest": 0.01}, "N": -0.03}, "moment_within_spheres_of_topmost_atoms_μB": {"Cr": {"least": 2.22, "greatest": 2.59}}, "their_moment_within_spheres_in_the_crystal_μB": {"Cr": 2.03}}, "ground_state": {"method": "r²SCAN", "program": "dft", "energy_above_hull_meV_per_atom": 233, "magnetic_order": "ferrimagnetic", "kind_of_order_is_decided_in_this_method": false}, "notes_on_the_results": {"notes": ["Another cut of this face gives 1.85 J/m².", "The remaining notes are on the crystal's structure and ground state.", "Another structure of this formula, one from the Materials Project in space group I4/mmm, lies 149 meV per atom below the crystal.", "The magnetic order is undecided, since the lowest states are too close to rank with confidence.", "A non-collinear magnetic order, of which none was calculated, is likely to be lower.", "In its magnetic order, a distortion strains the crystal by up to 1.7% and shifts atoms by up to 0.04 Å, which is averaged out in the structure that is given."]}, "run_times": {"this_property": ["The learned potential PET-OMat, first guess at the structure, which DFT may not use (10 atoms): 9 s on 4 vCPUs (Intel Xeon).", "The learned potential PET-OMat, screening and relaxations of candidate slabs, 4 runs (at most 96 atoms): from 50 s (1 face) to 2.5 min (13 faces) on 16 vCPUs, summing to 5.6 min.", "r²SCAN relaxation in a fixed cell, 5 runs (spin-polarised, cell with vacuum): from 2.0 min (30 atoms, 64 k-points, 7 steps) to 22 min (60 atoms, 32 k-points, 13 steps) on 16 vCPUs (Intel Xeon), summing to 41 min.", "r²SCAN single point, 8 runs (spin-polarised): from 58 s (10 atoms, 2,016 k-points) to 8.2 min (80 atoms, 48 k-points, cell with vacuum) on 16 vCPUs (Intel Xeon), summing to 31 min.", "r²SCAN single point (10 atoms, 2,160 k-points, spin-polarised): 10 min on 4 vCPUs (AMD EPYC 7R43).", "Together these used 21 vCPU-hours.", "These runs were for 5 cuts of its faces together."]}}